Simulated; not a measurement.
{"formula": "TlZnPuS3", "space_group": "Cmcm", "property": "magnetic ground state among collinear orders", "method": {"name": "r²SCAN+rVV10", "program": "dft", "known_error": "On compounds of Ce, Yb and the actinides in our tests, it told rightly whether a magnet has a net moment or is an antiferromagnet in 29 of 41, and gave moments to 30 of 43 that have no magnetic order."}, "notes": ["The moments are spins alone, and a site's is that within a sphere whose radius is about 0.4 of its atom's shortest bond.", "A label such as S2 counts that element's sites, in the structure's order.", "The values with spin–orbit coupling rest on a further run, with no atom moved and the spins started along c. All the others leave it out. A small change in an actinide's spin doesn't show that the coupling matters little.", "A partly filled 5f shell has several states in r²SCAN, and a calculation can end in one that is up to 0.1 eV per atom above the lowest, with another gap and another ranking of the magnetic orders.", "The moments on plutonium are the spins alone, without the orbital moment, which opposes the spin and is usually as large or larger. The real moments on plutonium, and their order, may be quite different, or they may vanish. With five 5f electrons plutonium's real moment is about 1 μB at most, and with six it is zero, so a larger spin here doesn't mean a larger real moment.", "r²SCAN puts the filled 5f levels of plutonium too high and the empty ones too low, so the real gap may be much wider than r²SCAN's.", "With spin–orbit coupling a gap in r²SCAN+rVV10 is usually too narrow, so it needn't be nearer the real one than the gap without."], "caution": "Some of these results are doubtful; see the notes after them.", "structure": {"cell": {"a": 4.02, "b": 13.795, "c": 10.822}, "sites": [["Tl", "4c", 0, 0.2539, 0.25], ["Zn", "4c", 0, 0.5405, 0.25], ["Pu", "4a", 0, 0, 0], ["S", "4c", 0, 0.9411, 0.25], ["S", "8f", 0, 0.3714, 0.5698]], "relaxed_in": "r²SCAN+rVV10", "starting_structure": "a calculated one from the Alexandria database"}, "values": {"magnetic_order": "ferromagnetic", "kind_of_order_is_decided_in_this_method": false, "net_moment_μB_per_formula_unit": 5.0, "magnetisation_T": 0.39, "site_moments_μB": {"Pu": 4.73, "S2": -0.04}, "with_spin_orbit": {"sizes_of_spin_moments_μB": {"Pu": 4.56}, "net_spin_moment_μB_per_formula_unit": 4.85}, "without_it_on_the_same_k_points": {"sizes_of_spin_moments_μB": {"Pu": 4.73}, "net_spin_moment_μB_per_formula_unit": 5.0}, "list_of_orders": [{"order": "parallel spins", "energy_meV_per_magnetic_atom": 0}, {"order": "spins opposed in none of the Pu–Pu pairs at 4.02 Å, none at 5.41 Å and all at 7.18 Å", "energy_meV_per_magnetic_atom": 0.1}, {"order": "spins opposed in none of the Pu–Pu pairs at 4.02 Å, half at 5.41 Å and none at 7.18 Å", "energy_meV_per_magnetic_atom": 0.7}, {"order": "spins opposed in none of the Pu–Pu pairs at 4.02 Å, half at 5.41 Å and all at 7.18 Å", "energy_meV_per_magnetic_atom": 1.1}, {"order": "spins opposed in all of the Pu–Pu pairs at 4.02 Å, all at 5.41 Å and half at 7.18 Å", "energy_meV_per_magnetic_atom": 12.4}]}, "ground_state": {"method": "r²SCAN+rVV10", "program": "dft", "energy_above_hull_meV_per_atom": 53}, "notes_on_the_results": {"notes": ["By their coarse meshes of k-points, the list's energies can be several meV off.", "The magnetic order is undecided, since the lowest states are too close to rank with confidence. One of them has opposed spins and no net moment, and the values are for another. The pairs that S bridges at over 140° are Pu–S–Pu at 5.41 Å (147°).", "This is the lowest state found from ten collinear starts. The list's distances and energies, per Pu, are from rougher runs with fewer k-points, on the structure relaxed from parallel spins. With the full k-points, and relaxed only where that promised a gain, the best other state lies 0.5 meV per Pu higher. In the rougher runs, an opposed order at +1.1 meV per Pu has a gap in r²SCAN+rVV10 that is 0.23 eV wider than parallel spins'. The list leaves out further states, from +5.8 up."]}}